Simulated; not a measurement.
{"formula": "SrCa2Au4", "space_group": "Immm", "property": "electric field gradients and quadrupole couplings", "method": {"name": "r²SCAN", "program": "dft", "known_error": "These runs use's own PAW data, which differ from the ground state's."}, "notes": ["The gradients are for atoms at rest. Vzz is the tensor's principal value of largest size. A coupling is the size of eQVzz/h, for the isotope's tabulated quadrupole moment Q (Stone, IAEA, INDC(NDS)-0833, 2021). A site's number counts its element's sites in the structure's order.", "Spin–orbit coupling is left out, which can move the gradients at and beside Au. In our tests it moved some heavy elements' by next to nothing, and Bi's in Bi₂Se₃ by over half."], "caution": "Some of these results are doubtful; see the notes after them.", "structure": {"cell": {"a": 4.019, "b": 4.485, "c": 19.822}, "sites": [["Sr", "2a", 0, 0, 0], ["Ca", "4j", 0.5, 0, 0.3123], ["Au", "4i", 0, 0, 0.4301], ["Au", "4j", 0.5, 0, 0.1572]], "relaxed_in": "r²SCAN", "starting_structure": "a guess, made by putting other elements into another crystal's structure, and relaxing or resizing it with learned potentials"}, "values": {"sites": {"Sr": {"Vzz_1e21_V_per_m2": 2.57, "asymmetry": 0.37, "isotope": "87Sr", "quadrupole_coupling_size_MHz": 18.9, "highest_NQR_line_MHz": 3.12}, "Ca": {"Vzz_1e21_V_per_m2": 0.59, "asymmetry": 0.68, "isotope": "43Ca", "quadrupole_coupling_size_MHz": 0.578, "highest_NQR_line_MHz": 0.118}, "Au1": {"Vzz_1e21_V_per_m2": 23.1, "asymmetry": 0.75, "Vzz_axis": "along a", "isotope": "197Au", "quadrupole_coupling_size_MHz": 306, "highest_NQR_line_MHz": 167}, "Au2": {"Vzz_1e21_V_per_m2": 18.0, "asymmetry": 0.19, "Vzz_axis": "along a", "isotope": "197Au", "quadrupole_coupling_size_MHz": 237, "highest_NQR_line_MHz": 119}}}, "ground_state": {"method": "r²SCAN", "program": "dft", "energy_above_hull_meV_per_atom": 0, "magnetic_order": "none"}, "notes_on_the_results": {"notes": ["By Löwdin's projections in the DFT code, Au1's d orbitals hold 9.73 electrons, and dxy + dx²−y² − (dxz + dyz)/2 − dz² is −0.01, with z along the axis of Vzz; Au2's d orbitals hold 9.73 electrons, and dxy + dx²−y² − (dxz + dyz)/2 − dz² is −0.02, with z along the axis of Vzz. These counts move charge from anions to cations, so they compare only between sites with like neighbours, and to about 0.03 electron. A positive imbalance makes Vzz more positive, but uneven p orbitals, which aren't counted, often outweigh it.", "The gradient at Au1 and Au2 is less sure than the known error says. Those of linear gold(I) were 11 to 38% too small, and those of square-planar gold(III) up to 1.9 mm/s off, most of all where the measured one is near zero.", "At Sr and Ca, a coarser mesh of k-points may change the gradient by up to a quarter, or by 0.04 × 10²¹ V/m² where it is small."]}, "run_times": {"this_property": ["r²SCAN single point with electric field gradients (7 atoms, 2,160 k-points): 3.3 min on 4 vCPUs (Intel Xeon).", "r²SCAN single point with electric field gradients on a coarser k-mesh as a check (7 atoms, 1,024 k-points): 49 s on 4 vCPUs (Intel Xeon).", "r²SCAN single point (7 atoms, 512 k-points): 40 s on 4 vCPUs (AMD EPYC).", "Together these used 19 vCPU-minutes."]}}